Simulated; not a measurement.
{"material": "amorphous Si₁₈Se₆₁.₅Te₂₀.₅", "family": "chalcogenide glasses", "design": {"Ge": 0, "As": 0, "Sb": 0, "Si": 18, "Ga": 0, "chalcogens": {"Se": 75, "Te": 25}}, "nominal_atomic_percent": {"Si": 18, "Se": 61.5, "Te": 20.5}, "method": "A learned potential (a NEP fitted to r²SCAN-D3) cooled 16 melts of about 400 atoms from 1400 K at 0.5 K/ps in LAMMPS. The melts were cooled under 0.1 GPa, which was then released. The densities and neighbours are the potential's, at 300 K, over the 16 that stayed amorphous. The mean coordination counts an atom's neighbours, which lie within 1.18 times the sum of the covalent radii. The neighbours are counted in the same way. The rest are means over small cells, which the potential quenched faster. r²SCAN-D3 in the DFT code relaxed the atoms without spin, in a cell whose volume the potential had set, and HSE06 was run on the result. A gap lies between a cell's highest filled and lowest empty levels at Γ. The gap without tail states leaves about four orbitals per hundred atoms out of each band. The formation energy is from the elements' crystals, with no correction. The quench is many orders of magnitude faster than any real melt's, and the glass has no hydrogen or pores, so a deposited film may be denser or lighter. This composition may crystallise or unmix when it is really melted. In tests r²SCAN-D3 lowered the potential's resting cells by 20 to 75 meV/atom, so the potential's structures are approximate.", "check_against_measurements": {"summary": "This method's density was compared with 44 bulk chalcogenide glasses. It was 5% low on average and 12% low at worst, and a change between any two was off by 4.4% (root mean square). Between like glasses of one series it did no better than keeping the volume of an atom constant. The error follows the composition, for a reason that is unchecked. Ge–As–Se glasses with at most 25% Ge and at least 60% Se were 6 to 10% too light and GeS₂ 12%, while selenides with 33 to 40% Ge were within 2%, glasses with Ga within about 3%, and tellurides 0 to 5% too light. The number density is the same quantity over the known mean mass, so it has the same errors. No deposited film was compared, and nor was any gap, formation energy or coordination number.", "properties": {"density": {"bar": "met", "least_change_taken_as_resolved": "13%"}, "number density": {"bar": "met", "least_change_taken_as_resolved": "13%"}}}, "density_g_per_cm3": {"mean": 3.974, "standard_error": 0.007}, "atoms_per_nm3": {"mean": 29.997, "standard_error": 0.056}, "mean_coordination": {"mean": 2.382, "standard_error": 0.003}, "formation_energy_ev_per_atom": {"mean": -0.172, "standard_error": 0.005}, "r2scan_gap_ev": {"mean": 0.918, "standard_error": 0.146}, "r2scan_gap_without_tail_states_ev": {"mean": 1.556, "standard_error": 0.043}, "hse06_gap_ev": {"mean": 1.332, "standard_error": 0.201}, "hse06_gap_without_tail_states_ev": {"mean": 2.077, "standard_error": 0.054}, "each_glass_density_g_per_cm3": [3.945, 3.939, 3.967, 3.974, 3.954, 4.014, 4.012, 3.954, 4.016, 3.939, 3.974, 3.939, 3.954, 4.004, 3.982, 4.015], "neighbours": {"Si": {"Si": {"number": 0.003, "distance_angstrom": 2.583}, "Se": {"number": 3.96, "distance_angstrom": 2.294}, "Te": {"number": 0.04, "distance_angstrom": 2.527}}, "Se": {"Si": {"number": 1.159, "distance_angstrom": 2.294}, "Se": {"number": 0.391, "distance_angstrom": 2.374}, "Te": {"number": 0.453, "distance_angstrom": 2.595}}, "Te": {"Si": {"number": 0.035, "distance_angstrom": 2.527}, "Se": {"number": 1.358, "distance_angstrom": 2.595}, "Te": {"number": 0.703, "distance_angstrom": 2.803}}}, "small_cells": {"asked": 6, "relaxed": 6, "with_hse06": 6, "whose_relaxation_ended_early": 0, "with_crystalline_order": 0}, "run_times": ["a learned potential's quench at 0.5 K/ps in LAMMPS, 4 melts to a run, 4 runs (400 atoms): 6,059 to 6,070 s each on 4 vCPUs (Intel Xeon).", "a learned potential's quench of 6 small cells in LAMMPS (78 atoms): 230 s on 4 vCPUs (AMD EPYC).", "r²SCAN-D3 relaxation, 6 runs (78 atoms): 178 to 539 s each on 16 vCPUs (AMD EPYC, Intel Xeon).", "r²SCAN-D3 single point, 6 runs (78 atoms): 9 to 22 s each on 16 vCPUs (AMD EPYC, Intel Xeon).", "HSE06 single point, 6 runs (78 atoms): 36 to 51 s each on 16 vCPUs (AMD EPYC, Intel Xeon)."]}